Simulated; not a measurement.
{"formula": "Sc3Ru4In", "space_group": "R-3m", "property": "electric field gradients and quadrupole couplings", "method": {"name": "r²SCAN", "program": "dft", "known_error": "In our tests on 74 crystals, 83 quadrupole couplings of various elements lay typically 10% from the measured ones, and within 25% four times in five, though small ones can be far off."}, "notes": ["The gradients are for atoms at rest. Vzz is the tensor's principal value of largest size. A coupling is the size of eQVzz/h, for the isotope's tabulated quadrupole moment Q (Stone, IAEA, INDC(NDS)-0833, 2021). A site's number counts its element's sites in the structure's order.", "Spin–orbit coupling is left out, which can move the gradients at and beside In. In our tests it moved some heavy elements' by next to nothing, and Bi's in Bi₂Se₃ by over half."], "values": {"sites": {"Sc1": {"Vzz_1e21_V_per_m2": 0.2, "asymmetry": 0.0, "isotope": "45Sc", "quadrupole_coupling_size_MHz": 1.07, "highest_NQR_line_MHz": 0.229}, "Sc2": {"Vzz_1e21_V_per_m2": -0.06, "asymmetry": 0.0, "isotope": "45Sc", "quadrupole_coupling_size_MHz": 0.307, "highest_NQR_line_MHz": 0.066}, "Ru1": {"Vzz_1e21_V_per_m2": 4.55, "asymmetry": 0.0, "isotope": "101Ru", "quadrupole_coupling_size_MHz": 50.6, "highest_NQR_line_MHz": 15.2}, "Ru2": {"Vzz_1e21_V_per_m2": -3.66, "asymmetry": 0.0, "isotope": "101Ru", "quadrupole_coupling_size_MHz": 40.7, "highest_NQR_line_MHz": 12.2}, "In": {"Vzz_1e21_V_per_m2": -0.87, "asymmetry": 0.0, "Vzz_axis": "along c (towards a neighbouring Ru)", "isotope": "115In", "quadrupole_coupling_size_MHz": 16.2, "highest_NQR_line_MHz": 2.69}}}, "structure": {"cell": {"a": 4.524, "c": 22.093}, "sites": [["Sc", "3a", 0, 0, 0], ["Sc", "6c", 0, 0, 0.2486], ["Ru", "6c", 0, 0, 0.1242], ["Ru", "6c", 0, 0, 0.3752], ["In", "3b", 0, 0, 0.5]], "relaxed_in": "r²SCAN", "starting_structure": "a calculated one from the Alexandria database"}, "ground_state": {"method": "r²SCAN", "program": "dft", "energy_above_hull_meV_per_atom": 36, "magnetic_order": "none"}, "notes_on_the_results": {"notes": ["By Löwdin's projections, In's p orbital along the axis of Vzz holds 0.80 electrons, and the two across it 0.78 each on average. These counts move charge from anions to cations, so they compare only between sites with like neighbours, and to about 0.03 electron. In our tests an imbalance of under 0.2 electron followed the gradient poorly.", "At Sc1, Sc2, Ru1 and Ru2, a coarser mesh of k-points may change the gradient by up to a quarter, or by 0.04 × 10²¹ V/m² where it is small."]}, "run_times": {"this_property": ["r²SCAN single point with electric field gradients (8 atoms, 2,916 k-points): 9 s on 16 vCPUs (AMD EPYC).", "r²SCAN single point with electric field gradients (8 atoms, 1,372 k-points): 17 s on 4 vCPUs (AMD EPYC).", "r²SCAN single point (8 atoms, 864 k-points): 25 s on 4 vCPUs (AMD EPYC).", "Together these used 5.2 vCPU-minutes."]}}